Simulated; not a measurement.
{"material": "monolayer MoSSe (Se side down) on Ti(0001)", "family": "contacts to monolayer semiconductors", "design": {"channel": "Se-down-MoSSe", "contact": "Ti", "face": null}, "system": "monolayer MoSSe (Se side down) on Ti(0001)", "channel": "MoSSe (Se side down)", "contact": "Ti", "contact_structure": "hcp", "contact_face": "(0001)", "method": "One unstrained sheet on a slab of the contact, relaxed in r²SCAN+rVV10 by our DFT code, with 0.1 eV of Gaussian smearing, from a structure that the learned potential PET-MAD had chosen and relaxed. The free sheet's HSE06 band edges, with spin–orbit shifts from r²SCAN in VASP, are placed by the electrostatic potential at the sheet's innermost atoms. The values are the cells' weighted mean.", "check_against_measurements": {"summary": "Against published spectra of 18 monolayers on clean conductors (such as those of Bruix et al.), hole barriers were 0.20 eV off (root mean square, and 0.64 at worst), and the change from one channel to another 0.13 eV off, while three monolayer transistors' electron barriers (Xing et al. and Liu et al.) were 0.16 to 0.63 eV under the calculated ones. The change from one contact to another is much less sure: in those spectra it was 0.23 eV off, no better than predicting no change (0.20), and in devices, mostly of thicker flakes that were calculated as one sheet, it was 0.34 eV off against 0.42, a gain that rests on one laboratory's series, with only 5 of 14 large calculated changes measured at half their size or more. One more measured contact gave no result, as its relaxation didn't settle. A later comparison, with one spectrum each of MoSSe, WSSe, PtTe₂, phosphorene, arsenene and PbI₂ (such as that of Sakano et al.), was worse: their hole barriers were 0.38 eV off (0.73 for phosphorene), and a change of channel 0.41 eV, against 0.73 for predicting none. Beyond those, only the dichalcogenides of Mo and W, PtSe₂, InSe and GaSe were compared. The other properties, the metallic compounds and most of the other contacts weren't.", "properties": {"electron barrier": {"bar": "missed, with an error of 0.23 eV in a change of contact in spectra, against 0.20 for predicting no change, though it met the bar in devices and, over all the spectra, for a change of channel", "least_change_taken_as_resolved": "0.45 eV"}, "hole barrier": {"bar": "missed, with an error of 0.23 eV in a change of contact in spectra, against 0.20 for predicting no change, though it met the bar in devices and, over all the spectra, for a change of channel", "least_change_taken_as_resolved": "0.45 eV"}}, "failed": {"a barrier's change between two contacts, against spectra": "an error in a change of 0.23 eV, against a bar of 0.40 and 0.20 for predicting no change, though it beat that against devices"}}, "limits": "This is an ideal, clean and static contact to an undoped sheet, unlike a metal that is evaporated straight onto one. The free sheet's edges are moved rigidly, which leaves out the contact's screening of the gap and the mixing of their states. Barriers read from transistors can be far lower. Only pure Fe, Co and Ni have spin, and no charge density wave is looked for, though a contact's free top layer can relax into one. The sheet can shift one thin slab's work function by up to about 0.3 eV.", "notes": ["its edges are moved with the potential at its middle, so once carriers enter a band that lies on one side, the barriers can be off by about 0.3 eV"], "caution": "Some of these results are doubtful; see the notes after them.", "definitions": "The electron barrier is the sheet's conduction edge less the Fermi level, and the hole barrier the Fermi level less its valence edge. The spacing is between the two facing planes of atoms. The work of separation parts the two without letting either relax.", "free_sheet": {"structure": "Janus 2H", "lattice_A": [3.237, 3.237], "ionisation_energy_eV": 5.588, "electron_affinity_eV": 3.641}, "values": {"electron_barrier_eV": 0.89, "hole_barrier_eV": 1.057, "work_function_of_slab_underside_eV": 4.644, "vacuum_level_change_on_adding_sheet_eV": 0.552, "rigid_work_of_separation_J_per_m2": 1.841, "spacing_between_outer_planes_A": 2.318}, "cells": [{"contact_thickness": "4 planes", "contact_strains": [-0.0035, -0.0035], "area_A2": 117.94, "weight": 0.5, "values": {"electron_barrier_eV": 0.884, "hole_barrier_eV": 1.063, "work_function_of_slab_underside_eV": 4.634, "vacuum_level_change_on_adding_sheet_eV": 0.557, "rigid_work_of_separation_J_per_m2": 1.817, "spacing_between_outer_planes_A": 2.324}, "largest_force_eV_per_A": 0.014, "structure_from_learned_potential": {"cell_A": [[-3.237, 11.212, 0.0], [-8.092, -8.409, 0.0], [0.0, 0.0, 26.491]], "symbols": ["Mo", "S", "Se", "Mo", "S", "Se", "Mo", "S", "Se", "Mo", "S", "Se", "Mo", "S", "Se", "Mo", "S", "Se", "Mo", "S", "Se", "Mo", "S", "Se", "Mo", "S", "Se", "Mo", "S", "Se", "Mo", "S", "Se", "Mo", "S", "Se", "Mo", "S", "Se", "Ti", "Ti", "Ti", "Ti", "Ti", "Ti", "Ti", "Ti", "Ti", "Ti", "Ti", "Ti", "Ti", "Ti", "Ti", "Ti", "Ti", "Ti", "Ti", "Ti", "Ti", "Ti", "Ti", "Ti", "Ti", "Ti", "Ti", "Ti", "Ti", "Ti", "Ti", "Ti", "Ti", "Ti", "Ti", "Ti", "Ti", "Ti", "Ti", "Ti", "Ti", "Ti", "Ti", "Ti", "Ti", "Ti", "Ti", "Ti", "Ti", "Ti", "Ti", "Ti", "Ti", "Ti", "Ti", "Ti", "Ti", "Ti", "Ti", "Ti", "Ti", "Ti", "Ti", "Ti"], "positions_A": [[-12.132, -1.421, 17.878], [-12.089, 0.432, 19.385], [-12.056, 0.426, 16.007], [-13.698, 1.374, 17.901], [-13.737, 3.206, 19.488], [-13.709, 3.294, 16.265], [-15.35, 4.201, 17.993], [-15.406, 6.094, 19.491], [-15.343, 6.032, 16.272], [-10.483, 1.376, 17.874], [-10.457, 3.23, 19.413], [-10.552, 3.306, 16.158], [-12.126, 4.2, 17.992], [-12.07, 6.094, 19.487], [-12.155, 6.079, 16.271], [-13.74, 6.997, 17.994], [-13.733, 8.927, 19.417], [-13.747, 8.805, 16.16], [-8.886, 4.214, 17.876], [-8.864, 6.083, 19.37], [-8.952, 6.143, 16.009], [-10.496, 7.046, 17.902], [-10.494, 8.911, 19.386], [-10.504, 8.948, 16.006], [-12.116, 9.831, 17.875], [-12.121, 11.672, 19.384], [-12.118, 11.676, 15.978], [-5.685, 4.174, 17.904], [-5.675, 6.073, 19.368], [-5.681, 5.966, 16.015], [-7.27, 6.994, 17.832], [-7.26, 8.841, 19.363], [-7.163, 8.889, 16.016], [-8.872, 9.8, 17.874], [-8.932, 11.646, 19.416], [-8.816, 11.699, 16.154], [-10.523, 12.589, 17.875], [-10.542, 14.457, 19.386], [-10.56, 14.435, 16.015], [-2.415, 8.427, 13.867], [-4.352, 6.397, 13.92], [-1.565, 5.568, 13.823], [-6.363, 4.297, 13.888], [-3.625, 3.498, 13.818], [-0.81, 2.777, 13.821], [-8.47, 2.089, 13.872], [-5.661, 1.453, 13.823], [-2.842, 0.7, 13.819], [-0.042, -0.034, 13.828], [-7.702, -0.718, 13.864], [-4.979, -1.382, 13.925], [-2.148, -2.066, 13.887], [-6.843, -3.65, 13.89], [-4.035, -4.208, 14.119], [-6.028, -6.429, 13.91], [-9.305, -1.168, 11.602], [-3.237, 5.139, 11.602], [-8.496, -3.971, 11.602], [-5.26, 3.037, 11.602], [-2.428, 2.336, 11.602], [-7.687, -6.774, 11.602], [-7.282, 0.934, 11.602], [-4.45, 0.234, 11.602], [-1.618, -0.467, 11.602], [-10.115, 1.635, 11.602], [-6.473, -1.869, 11.602], [-3.641, -2.569, 11.602], [-4.046, 7.942, 11.602], [-5.664, -4.672, 11.602], [-6.069, 5.84, 11.602], [-8.092, 3.737, 11.602], [-2.428, 8.409, 9.184], [-4.45, 6.307, 9.184], [-1.618, 5.606, 9.184], [-6.473, 4.204, 9.184], [-3.641, 3.504, 9.184], [-0.809, 2.803, 9.184], [-8.496, 2.102, 9.184], [-5.664, 1.402, 9.184], [-2.832, 0.701, 9.184], [0.0, 0.0, 9.184], [-7.687, -0.701, 9.184], [-4.855, -1.402, 9.184], [-2.023, -2.102, 9.184], [-6.878, -3.504, 9.184], [-4.046, -4.204, 9.184], [-6.069, -6.307, 9.184], [-9.305, -1.168, 7.0], [-3.237, 5.139, 7.0], [-8.496, -3.971, 7.0], [-5.26, 3.037, 7.0], [-2.428, 2.336, 7.0], [-7.687, -6.774, 7.0], [-7.282, 0.934, 7.0], [-4.45, 0.234, 7.0], [-1.618, -0.467, 7.0], [-10.115, 1.635, 7.0], [-6.473, -1.869, 7.0], [-3.641, -2.569, 7.0], [-4.046, 7.942, 7.0], [-5.664, -4.672, 7.0], [-6.069, 5.84, 7.0], [-8.092, 3.737, 7.0]]}, "structure_after_dft": {"cell_A": [[-3.237, 11.212, 0.0], [-8.092, -8.409, 0.0], [0.0, 0.0, 26.491]], "symbols": ["Mo", "S", "Se", "Mo", "S", "Se", "Mo", "S", "Se", "Mo", "S", "Se", "Mo", "S", "Se", "Mo", "S", "Se", "Mo", "S", "Se", "Mo", "S", "Se", "Mo", "S", "Se", "Mo", "S", "Se", "Mo", "S", "Se", "Mo", "S", "Se", "Mo", "S", "Se", "Ti", "Ti", "Ti", "Ti", "Ti", "Ti", "Ti", "Ti", "Ti", "Ti", "Ti", "Ti", "Ti", "Ti", "Ti", "Ti", "Ti", "Ti", "Ti", "Ti", "Ti", "Ti", "Ti", "Ti", "Ti", "Ti", "Ti", "Ti", "Ti", "Ti", "Ti", "Ti", "Ti", "Ti", "Ti", "Ti", "Ti", "Ti", "Ti", "Ti", "Ti", "Ti", "Ti", "Ti", "Ti", "Ti", "Ti", "Ti", "Ti", "Ti", "Ti", "Ti", "Ti", "Ti", "Ti", "Ti", "Ti", "Ti", "Ti", "Ti", "Ti", "Ti", "Ti", "Ti"], "positions_A": [[-12.125, -1.414, 17.895], [-12.098, 0.439, 19.412], [-12.078, 0.44, 16.102], [-13.7, 1.388, 17.907], [-13.737, 3.215, 19.498], [-13.71, 3.304, 16.27], [-15.349, 4.198, 18.004], [-15.408, 6.091, 19.5], [-15.345, 6.027, 16.274], [-10.505, 1.408, 17.9], [-10.473, 3.244, 19.446], [-10.549, 3.298, 16.179], [-12.126, 4.213, 18.004], [-12.082, 6.1, 19.499], [-12.172, 6.08, 16.274], [-13.752, 6.998, 18.007], [-13.74, 8.915, 19.448], [-13.748, 8.82, 16.183], [-8.895, 4.206, 17.894], [-8.862, 6.098, 19.365], [-8.966, 6.092, 16.073], [-10.518, 7.048, 17.909], [-10.496, 8.91, 19.413], [-10.51, 8.925, 16.104], [-12.134, 9.804, 17.902], [-12.124, 11.677, 19.389], [-12.125, 11.676, 15.999], [-5.682, 4.171, 17.91], [-5.689, 6.08, 19.366], [-5.634, 5.993, 16.073], [-7.271, 7.004, 17.808], [-7.259, 8.837, 19.363], [-7.213, 8.928, 16.071], [-8.881, 9.813, 17.893], [-8.924, 11.66, 19.446], [-8.838, 11.7, 16.179], [-10.498, 12.604, 17.9], [-10.542, 14.469, 19.412], [-10.548, 14.451, 16.103], [-2.448, 8.481, 13.83], [-4.46, 6.359, 13.81], [-1.676, 5.62, 13.756], [-6.422, 4.191, 13.822], [-3.617, 3.481, 13.763], [-0.84, 2.796, 13.763], [-8.424, 2.084, 13.83], [-5.649, 1.344, 13.757], [-2.823, 0.735, 13.764], [0.043, 0.045, 13.758], [-7.739, -0.756, 13.83], [-4.894, -1.438, 13.813], [-2.038, -2.053, 13.825], [-6.911, -3.541, 13.823], [-4.04, -4.206, 14.179], [-6.015, -6.322, 13.811], [-9.305, -1.168, 11.596], [-3.237, 5.139, 11.596], [-8.496, -3.971, 11.596], [-5.26, 3.037, 11.596], [-2.428, 2.336, 11.596], [-7.687, -6.774, 11.596], [-7.282, 0.934, 11.596], [-4.45, 0.234, 11.596], [-1.618, -0.467, 11.596], [-10.115, 1.635, 11.596], [-6.473, -1.869, 11.596], [-3.641, -2.569, 11.596], [-4.046, 7.942, 11.596], [-5.664, -4.672, 11.596], [-6.069, 5.84, 11.596], [-8.092, 3.737, 11.596], [-2.428, 8.409, 9.176], [-4.45, 6.307, 9.176], [-1.618, 5.606, 9.176], [-6.473, 4.204, 9.176], [-3.641, 3.504, 9.176], [-0.809, 2.803, 9.176], [-8.496, 2.102, 9.176], [-5.664, 1.402, 9.176], [-2.832, 0.701, 9.176], [0.0, 0.0, 9.176], [-7.687, -0.701, 9.176], [-4.855, -1.402, 9.176], [-2.023, -2.102, 9.176], [-6.878, -3.504, 9.176], [-4.046, -4.204, 9.176], [-6.069, -6.307, 9.176], [-9.305, -1.168, 7.015], [-3.237, 5.139, 7.015], [-8.496, -3.971, 7.015], [-5.26, 3.037, 7.015], [-2.428, 2.336, 7.015], [-7.687, -6.774, 7.015], [-7.282, 0.934, 7.015], [-4.45, 0.234, 7.015], [-1.618, -0.467, 7.015], [-10.115, 1.635, 7.015], [-6.473, -1.869, 7.015], [-3.641, -2.569, 7.015], [-4.046, 7.942, 7.015], [-5.664, -4.672, 7.015], [-6.069, 5.84, 7.015], [-8.092, 3.737, 7.015]]}}, {"contact_thickness": "5 planes", "contact_strains": [-0.0035, -0.0035], "area_A2": 117.94, "weight": 0.5, "values": {"electron_barrier_eV": 0.896, "hole_barrier_eV": 1.051, "work_function_of_slab_underside_eV": 4.653, "vacuum_level_change_on_adding_sheet_eV": 0.547, "rigid_work_of_separation_J_per_m2": 1.865, "spacing_between_outer_planes_A": 2.313}, "largest_force_eV_per_A": 0.039, "structure_from_learned_potential": {"cell_A": [[-3.237, 11.212, 0.0], [-8.092, -8.409, 0.0], [0.0, 0.0, 28.837]], "symbols": ["Mo", "S", "Se", "Mo", "S", "Se", "Mo", "S", "Se", "Mo", "S", "Se", "Mo", "S", "Se", "Mo", "S", "Se", "Mo", "S", "Se", "Mo", "S", "Se", "Mo", "S", "Se", "Mo", "S", "Se", "Mo", "S", "Se", "Mo", "S", "Se", "Mo", "S", "Se", "Ti", "Ti", "Ti", "Ti", "Ti", "Ti", "Ti", "Ti", "Ti", "Ti", "Ti", "Ti", "Ti", "Ti", "Ti", "Ti", "Ti", "Ti", "Ti", "Ti", "Ti", "Ti", "Ti", "Ti", "Ti", "Ti", "Ti", "Ti", "Ti", "Ti", "Ti", "Ti", "Ti", "Ti", "Ti", "Ti", "Ti", "Ti", "Ti", "Ti", "Ti", "Ti", "Ti", "Ti", "Ti", "Ti", "Ti", "Ti", "Ti", "Ti", "Ti", "Ti", "Ti", "Ti", "Ti", "Ti", "Ti", "Ti", "Ti", "Ti", "Ti", "Ti", "Ti", "Ti", "Ti", "Ti", "Ti", "Ti", "Ti", "Ti", "Ti", "Ti", "Ti", "Ti", "Ti", "Ti", "Ti", "Ti", "Ti", "Ti"], "positions_A": [[-6.42, -5.634, 20.245], [-6.454, -3.8, 21.83], [-6.428, -3.712, 18.611], [-8.068, -2.802, 20.336], [-8.122, -0.91, 21.837], [-8.061, -0.974, 18.613], [-9.728, -0.031, 20.249], [-9.721, 1.872, 21.711], [-9.727, 1.762, 18.36], [-4.84, -2.806, 20.334], [-4.787, -0.911, 21.83], [-4.873, -0.927, 18.613], [-6.458, -0.01, 20.337], [-6.452, 1.92, 21.76], [-6.464, 1.798, 18.502], [-8.087, 2.783, 20.219], [-8.042, 4.64, 21.725], [-8.01, 4.632, 18.35], [-3.216, 0.043, 20.246], [-3.213, 1.906, 21.73], [-3.222, 1.943, 18.35], [-4.835, 2.824, 20.218], [-4.84, 4.666, 21.728], [-4.836, 4.669, 18.319], [-6.434, 5.587, 20.215], [-6.413, 7.434, 21.759], [-6.51, 7.512, 18.493], [0.015, -0.005, 20.176], [0.023, 1.836, 21.711], [0.119, 1.885, 18.356], [-1.586, 2.791, 20.219], [-1.65, 4.641, 21.758], [-1.535, 4.694, 18.501], [-3.244, 5.584, 20.218], [-3.261, 7.451, 21.728], [-3.28, 7.428, 18.357], [-4.846, 8.413, 20.219], [-4.819, 10.288, 21.708], [-4.907, 10.349, 18.357], [-2.315, 8.502, 16.234], [-4.425, 6.292, 16.214], [-1.614, 5.659, 16.168], [-6.46, 4.221, 16.211], [-3.656, 3.487, 16.208], [-0.934, 2.824, 16.268], [-8.396, 2.193, 16.267], [-5.609, 1.363, 16.166], [-2.797, 0.552, 16.238], [0.012, -0.004, 16.474], [-7.671, -0.706, 16.16], [-4.855, -1.428, 16.165], [-1.98, -2.23, 16.261], [-6.885, -3.506, 16.163], [-4.089, -4.242, 16.167], [-6.195, -6.271, 16.232], [-9.305, -1.168, 13.935], [-3.237, 5.139, 13.935], [-8.496, -3.971, 13.935], [-5.26, 3.037, 13.935], [-2.428, 2.336, 13.935], [-7.687, -6.774, 13.935], [-7.282, 0.934, 13.935], [-4.45, 0.234, 13.935], [-1.618, -0.467, 13.935], [-10.115, 1.635, 13.935], [-6.473, -1.869, 13.935], [-3.641, -2.569, 13.935], [-4.046, 7.942, 13.935], [-5.664, -4.672, 13.935], [-6.069, 5.84, 13.935], [-8.092, 3.737, 13.935], [-2.428, 8.409, 11.583], [-4.45, 6.307, 11.583], [-1.618, 5.606, 11.583], [-6.473, 4.204, 11.583], [-3.641, 3.504, 11.583], [-0.809, 2.803, 11.583], [-8.496, 2.102, 11.583], [-5.664, 1.402, 11.583], [-2.832, 0.701, 11.583], [0.0, 0.0, 11.583], [-7.687, -0.701, 11.583], [-4.855, -1.402, 11.583], [-2.023, -2.102, 11.583], [-6.878, -3.504, 11.583], [-4.046, -4.204, 11.583], [-6.069, -6.307, 11.583], [-9.305, -1.168, 9.187], [-3.237, 5.139, 9.187], [-8.496, -3.971, 9.187], [-5.26, 3.037, 9.187], [-2.428, 2.336, 9.187], [-7.687, -6.774, 9.187], [-7.282, 0.934, 9.187], [-4.45, 0.234, 9.187], [-1.618, -0.467, 9.187], [-10.115, 1.635, 9.187], [-6.473, -1.869, 9.187], [-3.641, -2.569, 9.187], [-4.046, 7.942, 9.187], [-5.664, -4.672, 9.187], [-6.069, 5.84, 9.187], [-8.092, 3.737, 9.187], [-2.428, 8.409, 7.0], [-4.45, 6.307, 7.0], [-1.618, 5.606, 7.0], [-6.473, 4.204, 7.0], [-3.641, 3.504, 7.0], [-0.809, 2.803, 7.0], [-8.496, 2.102, 7.0], [-5.664, 1.402, 7.0], [-2.832, 0.701, 7.0], [0.0, 0.0, 7.0], [-7.687, -0.701, 7.0], [-4.855, -1.402, 7.0], [-2.023, -2.102, 7.0], [-6.878, -3.504, 7.0], [-4.046, -4.204, 7.0], [-6.069, -6.307, 7.0]]}, "structure_after_dft": {"cell_A": [[-3.237, 11.212, 0.0], [-8.092, -8.409, 0.0], [0.0, 0.0, 28.837]], "symbols": ["Mo", "S", "Se", "Mo", "S", "Se", "Mo", "S", "Se", "Mo", "S", "Se", "Mo", "S", "Se", "Mo", "S", "Se", "Mo", "S", "Se", "Mo", "S", "Se", "Mo", "S", "Se", "Mo", "S", "Se", "Mo", "S", "Se", "Mo", "S", "Se", "Mo", "S", "Se", "Ti", "Ti", "Ti", "Ti", "Ti", "Ti", "Ti", "Ti", "Ti", "Ti", "Ti", "Ti", "Ti", "Ti", "Ti", "Ti", "Ti", "Ti", "Ti", "Ti", "Ti", "Ti", "Ti", "Ti", "Ti", "Ti", "Ti", "Ti", "Ti", "Ti", "Ti", "Ti", "Ti", "Ti", "Ti", "Ti", "Ti", "Ti", "Ti", "Ti", "Ti", "Ti", "Ti", "Ti", "Ti", "Ti", "Ti", "Ti", "Ti", "Ti", "Ti", "Ti", "Ti", "Ti", "Ti", "Ti", "Ti", "Ti", "Ti", "Ti", "Ti", "Ti", "Ti", "Ti", "Ti", "Ti", "Ti", "Ti", "Ti", "Ti", "Ti", "Ti", "Ti", "Ti", "Ti", "Ti", "Ti", "Ti", "Ti", "Ti"], "positions_A": [[-6.418, -5.619, 20.235], [-6.45, -3.791, 21.82], [-6.422, -3.71, 18.586], [-8.062, -2.812, 20.325], [-8.122, -0.921, 21.822], [-8.066, -0.98, 18.592], [-9.726, -0.036, 20.238], [-9.73, 1.87, 21.7], [-9.688, 1.796, 18.41], [-4.843, -2.793, 20.326], [-4.801, -0.908, 21.821], [-4.884, -0.924, 18.591], [-6.469, -0.01, 20.328], [-6.457, 1.901, 21.778], [-6.466, 1.814, 18.506], [-8.076, 2.785, 20.225], [-8.053, 4.642, 21.739], [-8.027, 4.641, 18.428], [-3.231, 0.034, 20.237], [-3.21, 1.901, 21.737], [-3.226, 1.921, 18.434], [-4.856, 2.796, 20.234], [-4.84, 4.669, 21.722], [-4.84, 4.668, 18.333], [-6.456, 5.609, 20.232], [-6.428, 7.45, 21.771], [-6.496, 7.5, 18.509], [0.009, -0.005, 20.153], [0.029, 1.834, 21.702], [0.068, 1.906, 18.405], [-1.586, 2.805, 20.223], [-1.634, 4.652, 21.773], [-1.555, 4.689, 18.506], [-3.212, 5.595, 20.233], [-3.257, 7.462, 21.743], [-3.266, 7.441, 18.43], [-4.846, 8.418, 20.225], [-4.82, 10.302, 21.706], [-4.906, 10.299, 18.406], [-2.358, 8.396, 16.174], [-4.376, 6.292, 16.171], [-1.602, 5.557, 16.103], [-6.496, 4.279, 16.168], [-3.693, 3.444, 16.171], [-0.861, 2.774, 16.164], [-8.493, 2.162, 16.164], [-5.716, 1.409, 16.101], [-2.874, 0.649, 16.176], [0.006, -0.001, 16.439], [-7.656, -0.718, 16.092], [-4.886, -1.418, 16.092], [-1.969, -2.13, 16.159], [-6.878, -3.465, 16.093], [-4.011, -4.16, 16.106], [-6.093, -6.242, 16.177], [-9.305, -1.168, 13.916], [-3.237, 5.139, 13.916], [-8.496, -3.971, 13.916], [-5.26, 3.037, 13.916], [-2.428, 2.336, 13.916], [-7.687, -6.774, 13.916], [-7.282, 0.934, 13.916], [-4.45, 0.234, 13.916], [-1.618, -0.467, 13.916], [-10.115, 1.635, 13.916], [-6.473, -1.869, 13.916], [-3.641, -2.569, 13.916], [-4.046, 7.942, 13.916], [-5.664, -4.672, 13.916], [-6.069, 5.84, 13.916], [-8.092, 3.737, 13.916], [-2.428, 8.409, 11.587], [-4.45, 6.307, 11.587], [-1.618, 5.606, 11.587], [-6.473, 4.204, 11.587], [-3.641, 3.504, 11.587], [-0.809, 2.803, 11.587], [-8.496, 2.102, 11.587], [-5.664, 1.402, 11.587], [-2.832, 0.701, 11.587], [0.0, 0.0, 11.587], [-7.687, -0.701, 11.587], [-4.855, -1.402, 11.587], [-2.023, -2.102, 11.587], [-6.878, -3.504, 11.587], [-4.046, -4.204, 11.587], [-6.069, -6.307, 11.587], [-9.305, -1.168, 9.202], [-3.237, 5.139, 9.202], [-8.496, -3.971, 9.202], [-5.26, 3.037, 9.202], [-2.428, 2.336, 9.202], [-7.687, -6.774, 9.202], [-7.282, 0.934, 9.202], [-4.45, 0.234, 9.202], [-1.618, -0.467, 9.202], [-10.115, 1.635, 9.202], [-6.473, -1.869, 9.202], [-3.641, -2.569, 9.202], [-4.046, 7.942, 9.202], [-5.664, -4.672, 9.202], [-6.069, 5.84, 9.202], [-8.092, 3.737, 9.202], [-2.428, 8.409, 7.041], [-4.45, 6.307, 7.041], [-1.618, 5.606, 7.041], [-6.473, 4.204, 7.041], [-3.641, 3.504, 7.041], [-0.809, 2.803, 7.041], [-8.496, 2.102, 7.041], [-5.664, 1.402, 7.041], [-2.832, 0.701, 7.041], [0.0, 0.0, 7.041], [-7.687, -0.701, 7.041], [-4.855, -1.402, 7.041], [-2.023, -2.102, 7.041], [-6.878, -3.504, 7.041], [-4.046, -4.204, 7.041], [-6.069, -6.307, 7.041]]}}], "notes_on_the_results": {"notes": ["the sheet is polar, so its ionisation energy and affinity are those of the side that faces the contact; on the free sheet's far side the vacuum level differs from that side's by +0.74 eV, in r²SCAN", "the sheet is chemically bound, by over 1 J/m², so mixed states may lie in its gap, and the barriers only say where the free sheet's edges would lie"]}, "run_times": ["starting structure from the learned potential PET-MAD, 2 runs (103 to 119 atoms): 68 to 75 s each on 16 vCPUs (AMD EPYC).", "r²SCAN+rVV10 relaxation in our DFT code, 2 runs (103 to 119 atoms): 752 to 1,040 s each on 60 vCPUs (AMD EPYC).", "r²SCAN+rVV10 single point in our DFT code, 2 runs (103 to 119 atoms): 175 to 258 s each on 60 vCPUs (AMD EPYC).", "r²SCAN+rVV10 single points on the whole and its two parts in our DFT code, 2 runs (103 to 119 atoms): 153 to 294 s each on 60 vCPUs (AMD EPYC)."]}